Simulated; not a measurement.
{"formula": "ThTl", "space_group": "Pbcm", "property": "Bader charges", "method": {"name": "r²SCAN, with Bader's analysis of the density", "program": "our DFT code", "known_error": "In our tests on over 100 crystals, our DFT code's and VASP's mean charges of an element differed by 0.01 e in the median, and by about 0.3 e at most, in perchlorates, where our DFT code's match a calculation with all the electrons."}, "notes": ["Sites are numbered by element in the order of the structure's list, and are given only where an element's atoms differ by 0.05 e or more.", "A Bader charge is not an oxidation state: in a salt it's usually smaller, and in an alloy it also counts how the atoms share the space.", "Our own script averages the atoms' charges, and gives any maximum of the density on a bond between two like atoms of a non-metal or metalloid to those atoms.", "Electrons between the atoms, as in an electride, count as an atom's unless the density has a maximum there.", "The values leave out spin–orbit coupling."], "caution": "The crystal's structure or ground state is in some doubt; see the notes after the results.", "structure": {"cell": {"a": 10.896, "b": 10.002, "c": 6.582}, "sites": [["Th", "4c", 0.1093, 0.25, 0], ["Th", "4d", 0.1879, 0.6288, 0.25], ["Th", "4d", 0.3868, 0.0345, 0.25], ["Tl", "4c", 0.5759, 0.25, 0], ["Tl", "4d", 0.0958, 0.9468, 0.25], ["Tl", "4d", 0.3522, 0.3701, 0.25]], "relaxed_in": "r²SCAN", "starting_structure": "a measured one from the Crystallography Open Database"}, "values": {"mean_charges_e": {"Th": 1.24, "Tl": -1.24}, "charges_of_unlike_sites_e": {"Th1": 0.88, "Th2": 1.36, "Th3": 1.49, "Tl1": -0.99, "Tl2": -1.53, "Tl3": -1.21}, "mean_basin_volumes_Å3": {"Th": 27.9, "Tl": 31.8}}, "ground_state": {"method": "r²SCAN", "program": "our DFT code", "energy_above_hull_meV_per_atom": 0, "magnetic_order": "none"}, "notes_on_the_results": {"notes": ["The remaining notes are on the crystal's structure and ground state.", "Learned potentials relaxed some other structures of this formula and put them higher, and DFT didn't calculate them, so one may still be lower."]}, "run_times": {"this_property": ["Our DFT code, r²SCAN single point with Bader charges (24 atoms, 144 k-points): 89 s on 16 vCPUs (Intel Xeon)."]}}